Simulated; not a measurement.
{"formula": "Cs3BP2", "space_group": "C2/c", "property": "Seebeck coefficient against doping and temperature", "of": {"carriers": "holes"}, "method": {"name": "Boltzmann equation at a constant relaxation time, on HSE06's bands with spin–orbit coupling, as our own script fitted them to its levels and r²SCAN's", "program": "The DFT code and BoltzTraP2 26.3.1", "known_error": "In our only tests with gaps over 1 eV in r²SCAN, on three oxides and TiCoSb, whose gaps reach 2.2 eV, it fell short of all 14 measured coefficients, typically by a third. Our checks add no k-points between the lines that a note describes, so a value can occasionally be off by several times what they show, above all where many bands cross near an edge, as in a supercell."}, "notes": ["Each mass is that of one parabolic band with as many holes and the same conductivity or Seebeck coefficient.", "The values without an axis are for grains of all orientations side by side. In so low a symmetry the axes are the conductivity's principal ones, which are found anew at each doping and temperature.", "While one sign of carrier conducts, the coefficient depends on how the relaxation time changes with energy, and not on its length. The second set of values has scattering in proportion to the density of states, which in doped crystals missed measurements by more, nearly always falling short, and sometimes had the wrong sign.", "Doping only moves the Fermi level in the static crystal's bands, which is crude at 10²¹ per cm³. Phonon drag and polarons are left out, and whether the crystal can be so doped or so heated isn't calculated.", "The remaining notes are on the crystal's structure and ground state.", "The gap in r²SCAN+rVV10 is typically 20 to 30% too narrow, by our tests."], "caution": "Some of these results are doubtful; see the notes after them.", "values": {"net_doping_per_cm3": [1e+18, 1e+19, 1e+20, 1e+21], "seebeck_coefficient_microvolt_per_K": {"300 K": [724, 525, 328, 135], "600 K": [784, 585, 387, 190], "900 K": [814, 616, 417, 219]}, "seebeck_coefficient_with_scattering_by_density_of_states_microvolt_per_K": {"300 K": [664, 466, 272, 103], "600 K": [768, 570, 373, 186], "900 K": [818, 619, 421, 228]}, "seebeck_coefficient_by_axis_microvolt_per_K": {"best conducting": {"300 K": [727, 528, 331, 139], "600 K": [793, 594, 396, 200], "900 K": [826, 628, 429, 232]}, "second": {"300 K": [718, 520, 322, 123], "600 K": [764, 566, 367, 166], "900 K": [788, 590, 391, 190]}, "third": {"300 K": [725, 526, 330, 141], "600 K": [786, 587, 389, 192], "900 K": [813, 614, 416, 216]}}, "conductivity_over_relaxation_time_1e18_per_ohm_m_s": {"300 K": [0.008, 0.08, 0.78, 6.4], "600 K": [0.0049, 0.049, 0.49, 4.4], "900 K": [0.0038, 0.038, 0.37, 3.5]}, "conductivity_over_relaxation_time_by_axis_1e18_per_ohm_m_s": {"best conducting": {"300 K": [0.012, 0.12, 1.2, 9.6], "600 K": [0.0077, 0.077, 0.76, 6.9], "900 K": [0.0061, 0.061, 0.61, 5.8]}, "second": {"300 K": [0.007, 0.07, 0.69, 5.6], "600 K": [0.0039, 0.039, 0.39, 3.4], "900 K": [0.0027, 0.027, 0.27, 2.4]}, "third": {"300 K": [0.0051, 0.051, 0.5, 4.1], "600 K": [0.0032, 0.032, 0.32, 2.9], "900 K": [0.0025, 0.025, 0.24, 2.3]}}, "fermi_level_below_the_valence_band_top_eV": {"300 K": [-0.16, -0.1, -0.04, 0.03], "600 K": [-0.38, -0.26, -0.14, -0.01], "900 K": [-0.61, -0.43, -0.25, -0.06]}, "conductivity_mass_in_electron_masses": {"300 K": [3.5, 3.5, 3.6, 4.4], "600 K": [5.7, 5.7, 5.8, 6.4], "900 K": [7.5, 7.5, 7.5, 8.1]}, "seebeck_mass_in_electron_masses": {"300 K": [6.0, 5.9, 5.9, 5.3], "600 K": [4.7, 4.7, 4.7, 4.4], "900 K": [4.0, 4.0, 4.0, 3.8]}, "highest_power_factor_over_relaxation_time_1e10_W_per_m_K2_s": {"300 K": 13, "600 K": 16, "900 K": 17}, "doping_at_that_power_factor_per_cm3": {"300 K": 5e+20, "600 K": 1e+21, "900 K": 1e+21}, "seebeck_coefficient_at_that_power_factor_microvolt_per_K": {"300 K": 189, "600 K": 193, "900 K": 219}, "gap_of_these_bands_eV": 2.5}, "structure": {"cell": {"a": 9.76, "b": 9.581, "c": 9.824, "beta": 109.77}, "sites": [["Cs", "4e", 0, 0.1593, 0.25], ["Cs", "8f", 0.2032, 0.4495, 0.9823], ["B", "4e", 0, 0.788, 0.25], ["P", "8f", 0.1188, 0.2142, 0.6481]], "relaxed_in": "r²SCAN+rVV10", "starting_structure": "a measured one from the Crystallography Open Database"}, "ground_state": {"method": "r²SCAN+rVV10", "program": "dft", "energy_above_hull_meV_per_atom": 0, "magnetic_order": "none"}, "notes_on_the_results": {"notes": ["The bands are r²SCAN's, corrected by a fit to HSE06's own levels at 45 k-points. Near the edges the fit misses a point that is left out of it by about 3 meV, on average.", "The bands have a gap of 2.50 eV, against a gap of 2.13 eV in r²SCAN with spin–orbit coupling.", "Within 0.3 eV of their top, the valence bands have maxima at a point near k = (0.5, 0, −0.56) (2 valleys), at a point near k = (0, 0.53, 0) (2 valleys, 0.01 eV lower) and at a point near k = (0.47, 0, −0.44) (2 valleys, 0.04 eV lower). Here k is in the reciprocal axes of the conventional cell. Valleys with a barrier of under 15 meV between them count as one. Where two bands cross, the interpolation can make the crossing look like a valley.", "The sums count the calculated bands' states within 1.2 eV of the band edges, with BoltzTraP2's limit on the Fermi function's argument (fd._FD_XMAX) set to 60. For the second set, our script finds the mean squared velocity at each energy in bins of 0.005 meV, on up to eight randomly shifted k-meshes.", "BoltzTraP2 interpolated the bands from 1,705 k-points that symmetry leaves distinct, and misses further points near the edges by about 1 meV. The crystal's lattice planes lie up to 9.2 Å apart, so each k-point near a band edge was put on a line of 16 across the zone, at right angles to those planes. As a check, the sums were repeated with lines of half as many, and with a Fourier series that is smoother from one line to the next, each time with other random shifts. That changes the given tables of Seebeck coefficients and conductivities by 3% or less, with a coefficient's size taken as at least 86 μV/K and at most 500.", "The highest power factor is sought among the dopings of 10¹⁷ to 10²¹ per cm³ that give the coefficient the carriers' own sign, and leave the Fermi level within 0.5 eV of the gap. At 900 K it is still rising at one of those limits."]}, "run_times": {"this_property": ["r²SCAN single point, 2 runs (12 atoms): 7 s (24 k-points) and 17 s (96 k-points) on 4 vCPUs (AMD EPYC).", "r²SCAN single point with band energies, 2 runs (12 atoms, 24 k-points): 7 s (bands at 79 k-points) and 7 s (bands at 45 k-points) on 16 vCPUs (AMD EPYC).", "r²SCAN single point with band energies (12 atoms, 24 k-points, bands at 35 k-points): 17 s on 4 vCPUs (AMD EPYC).", "r²SCAN+SOC single point with band energies, 6 runs (12 atoms, 24 k-points): from 10 s (bands at 6 k-points) to 73 s (bands at 96 k-points) on 16 vCPUs, summing to 3.5 min.", "Gaussian-process model of a hybrid's correction to the bands, 3 runs: 1 to 2 s each on 4 vCPUs (AMD EPYC), summing to 5 s.", "HSE06+SOC single point with band energies, 2 runs (12 atoms, 12 k-points, light settings): 3.0 min (bands at 17 k-points) and 3.1 min (bands at 22 k-points) on 16 vCPUs (Intel Xeon).", "r²SCAN+SOC single point with band energies, 9 runs (12 atoms, 24 k-points): from 53 s (bands at 155 k-points) to 3.7 min (bands at 154 k-points) on 16 vCPUs (Intel Xeon), summing to 19 min.", "BoltzTraP2, band interpolation and Boltzmann transport, 3 runs (12 atoms, 10 bands): from 13 s (858 irreducible k-points) to 34 s (1,705 irreducible k-points) on 4 vCPUs, summing to 66 s.", "BoltzTraP2, band interpolation and search for valleys (12 atoms, 10 bands, 320 irreducible k-points): 3 s on 4 vCPUs (Intel Xeon).", "Together these used 7.7 vCPU-hours."]}}